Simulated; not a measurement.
{"formula": "MgPt4CuAl2", "space_group": "R-3m", "property": "optical response and colour of a metal", "method": {"name": "r²SCAN", "program": "dft", "known_error": "In our tests on 21 metals, its reflectance near 633 nm missed the measured one by 4 percentage points in the median, but by 19 to 28 in copper, TiN and AuAl₂, and in an earlier test by 38 in VN."}, "notes": ["The spectrum is that of independent particles, without local fields or spin–orbit coupling. The free electrons' damping isn't calculated, but taken as 0.1 eV. The transitions between bands are smeared by 0.1 eV, and their lifetimes, which would smooth peaks and dips, are left out.", "A reflectance is a flat surface's at normal incidence, and the colour is that of its mirror reflection in daylight. They and ε are means over polarisations. The film is free-standing and has that mean ε, and the sunlight is AM1.5G. The sphere is far smaller than the wavelength, and a value for a range is a mean over photon energy.", "The lowest plasmon is taken as the first energy at which ε₁ rises through zero with an ε₂ under 2, or under 5 if that zero is sharp. The strongest peak of energy loss can lie far higher. Over 8 eV ε₁ often grazes zero, so the plasmon can be many eV wide, and another zero could have counted. Its energy hasn't been tested against measurement."], "values": {"unscreened_plasma_energy_of_free_electrons_eV": 7.07, "least_unscreened_plasma_energy_over_polarisations_eV": 6.6, "polarisation_of_plasmon_and_onset": "none, as they are those of the mean ε", "lowest_plasmon_eV": 19.53, "interband_onset_eV": null, "reflectance_percent": {"450 nm": 46, "550 nm": 49, "633 nm": 57, "650 nm": 60}, "permittivity_at_633_nm": {"ε1": -5.6, "ε2": 9.4}, "interband_ε2": {"0.5 eV": 33, "0.75 eV": 13, "1 eV": 14, "1.25 eV": 11, "1.5 eV": 11, "2 eV": 8.9, "3 eV": 11, "5 eV": 5.2}, "plasmonic_quality_−ε1/ε2_at_633_nm": 0.6, "colour_CIELAB": {"L*": 76, "a*": 4, "b*": 4, "C*": 5}, "sunlight_absorbed_by_an_opaque_piece_percent": 32, "daylight_through_a_10_nm_film_percent": 38, "width_of_hyperbolic_range_eV": 0.0, "absorption_of_a_small_sphere_in_water_um2_per_um3": {"400 to 700 nm": 24, "700 to 1350 nm": 4.8}, "mean_interband_ε2_from_800_to_2500_nm": 14}, "structure": {"cell": {"a": 4.319, "c": 21.192}, "sites": [["Mg", "3a", 0, 0, 0], ["Pt", "6c", 0, 0, 0.1257], ["Pt", "6c", 0, 0, 0.3763], ["Cu", "3b", 0, 0, 0.5], ["Al", "6c", 0, 0, 0.2485]], "relaxed_in": "r²SCAN", "starting_structure": "a calculated one from the Alexandria database"}, "ground_state": {"method": "r²SCAN", "program": "dft", "energy_above_hull_meV_per_atom": 55, "magnetic_order": "none"}, "notes_on_the_results": {"notes": ["The free electrons' plasma energy is 7.07 eV (7.3 across c and 6.6 along c). The mean ε₁ first rises through zero at 4.84 eV, but with an ε₂ of 5.5 that is too damped to count as a plasmon. The lowest zero that is sharp, or has little loss, is the plasmon at 19.53 eV.", "Up to 8 eV, the mean ε₂ of the transitions between bands has a local peak of 11 at 2.5 eV. It is already over 1 at 0.3 eV, the lowest energy that is looked at, so no onset is given. A clear window, in which it stays under 1 just above the plasmon, is looked for only where the plasmon lies under 5 eV.", "The absorption of a small sphere of it in water has no strong, clear peak between 0.5 and 5 eV, but rises to 65 μm² per μm³ by 5 eV. The sphere's plasmon needs ε₁ near −3.5 and a small ε₂."]}, "run_times": {"this_property": ["r²SCAN single point with independent-particle optics (8 atoms, 500 k-points, 112 bands, k·p interpolation between the k-points): 83 s on 4 vCPUs (AMD EPYC)."]}}